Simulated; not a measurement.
{"material": "amorphous As₃₉Ge₁₃S₄₈", "family": "chalcogenide glasses", "design": {"Ge": 13, "As": 39, "Sb": 0, "Si": 0, "Ga": 0, "chalcogens": {"S": 100}}, "nominal_atomic_percent": {"As": 39, "Ge": 13, "S": 48.0}, "method": "A learned potential (a NEP fitted to r²SCAN-D3) cooled 16 melts of about 400 atoms from 1400 K at 0.5 K/ps in LAMMPS. The melts were cooled under 0.1 GPa, which was then released. The densities and neighbours are the potential's, at 300 K, over the 16 that stayed amorphous. The mean coordination counts an atom's neighbours, which lie within 1.18 times the sum of the covalent radii. The neighbours are counted in the same way. The rest are means over small cells, which the potential quenched faster. r²SCAN-D3 in the DFT code relaxed the atoms without spin, in a cell whose volume the potential had set, and HSE06 was run on the result. A gap lies between a cell's highest filled and lowest empty levels at Γ. The gap without tail states leaves about four orbitals per hundred atoms out of each band. The formation energy is from the elements' crystals, with no correction. The quench is many orders of magnitude faster than any real melt's, and the glass has no hydrogen or pores, so a deposited film may be denser or lighter. This composition may crystallise or unmix when it is really melted. In tests r²SCAN-D3 lowered the potential's resting cells by 20 to 75 meV/atom, so the potential's structures are approximate.", "check_against_measurements": {"summary": "This method's density was compared with 44 bulk chalcogenide glasses. It was 5% low on average and 12% low at worst, and a change between any two was off by 4.4% (root mean square). Between like glasses of one series it did no better than keeping the volume of an atom constant. The error follows the composition, for a reason that is unchecked. Ge–As–Se glasses with at most 25% Ge and at least 60% Se were 6 to 10% too light and GeS₂ 12%, while selenides with 33 to 40% Ge were within 2%, glasses with Ga within about 3%, and tellurides 0 to 5% too light. The number density is the same quantity over the known mean mass, so it has the same errors. No deposited film was compared, and nor was any gap, formation energy or coordination number.", "properties": {"density": {"bar": "met", "least_change_taken_as_resolved": "13%"}, "number density": {"bar": "met", "least_change_taken_as_resolved": "13%"}}}, "density_g_per_cm3": {"mean": 3.236, "standard_error": 0.008}, "atoms_per_nm3": {"mean": 36.059, "standard_error": 0.091}, "mean_coordination": {"mean": 2.657, "standard_error": 0.002}, "formation_energy_ev_per_atom": {"mean": -0.104, "standard_error": 0.004}, "r2scan_gap_ev": {"mean": 0.961, "standard_error": 0.184}, "r2scan_gap_without_tail_states_ev": {"mean": 1.903, "standard_error": 0.084}, "hse06_gap_ev": {"mean": 1.358, "standard_error": 0.248}, "hse06_gap_without_tail_states_ev": {"mean": 2.428, "standard_error": 0.088}, "each_glass_density_g_per_cm3": [3.218, 3.223, 3.196, 3.246, 3.274, 3.297, 3.224, 3.2, 3.217, 3.273, 3.29, 3.231, 3.253, 3.235, 3.212, 3.195], "neighbours": {"As": {"As": {"number": 1.647, "distance_angstrom": 2.521}, "Ge": {"number": 0.107, "distance_angstrom": 2.477}, "S": {"number": 1.253, "distance_angstrom": 2.279}}, "Ge": {"As": {"number": 0.322, "distance_angstrom": 2.477}, "Ge": {"number": 0.036, "distance_angstrom": 2.656}, "S": {"number": 3.648, "distance_angstrom": 2.249}}, "S": {"As": {"number": 1.018, "distance_angstrom": 2.279}, "Ge": {"number": 0.988, "distance_angstrom": 2.249}, "S": {"number": 0.001, "distance_angstrom": 2.017}}}, "small_cells": {"asked": 6, "relaxed": 6, "with_hse06": 6, "whose_relaxation_ended_early": 0, "with_crystalline_order": 0}, "run_times": ["a learned potential's quench at 0.5 K/ps in LAMMPS, 4 melts to a run, 4 runs (400 atoms): 6,453 to 6,578 s each on 4 vCPUs (AMD EPYC).", "a learned potential's quench of 6 small cells in LAMMPS (82 atoms): 279 s on 4 vCPUs (AMD EPYC).", "r²SCAN-D3 relaxation, 6 runs (77 to 83 atoms): 130 to 197 s each on 16 vCPUs (AMD EPYC, Intel Xeon).", "r²SCAN-D3 single point, 6 runs (77 to 83 atoms): 6 to 21 s each on 16 vCPUs (AMD EPYC, Intel Xeon).", "HSE06 single point, 6 runs (77 to 83 atoms): 21 to 73 s each on 16 vCPUs (AMD EPYC, Intel Xeon)."]}